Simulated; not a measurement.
{"formula": "MgRhGe", "space_group": "Pnma", "property": "relaxed structure and formation energy", "method": {"name": "r²SCAN", "program": "dft", "known_error": "On alloys and other crystals with few anions or none in our tests, it missed measured formation enthalpies by 0.05 eV per atom and volumes by 1.5% on average. Its competing phases and elements may have used any of our builds. Put on one zero, their energies agreed within 0.13 meV per atom in nine of ten, but about one magnetic run in fifty ended in another state."}, "notes": ["A learned potential took the relaxation's first steps, and DFT finished it. No distortion of lower symmetry was looked for, except any that an order of spins or orbitals brings, so the crystal may be unstable against one.", "The hull is built from a list of measured and predicted phases of these elements, in the same method. Most of those were relaxed by a learned potential and then loosely by DFT, which in a few left the potential's cell as it was.", "In our tests the cohesive energies of 22 transition metals missed by 0.4 eV per atom on average, and a compound carries its elements' errors in proportion.", "The states at the Fermi level are averaged over about 0.1 eV.", "The formation energy is relative to hcp Mg, fcc Rh and diamond Ge."], "structure": {"cell": {"a": 6.629, "b": 4.09, "c": 7.186}, "sites": [["Mg", "4c", 0.0113, 0.25, 0.1744], ["Rh", "4c", 0.1556, 0.25, 0.5463], ["Ge", "4c", 0.2892, 0.25, 0.8693]], "relaxed_in": "r²SCAN", "before_relaxation": {"source": "a calculated one from the Alexandria database", "space_group": "Pnma", "cell": {"a": 6.659, "b": 4.133, "c": 7.252}, "sites": [["Mg", "4c", 0.0107, 0.25, 0.1748], ["Rh", "4c", 0.1563, 0.25, 0.5459], ["Ge", "4c", 0.2879, 0.25, 0.8685]]}}, "values": {"formation_energy_eV_per_atom": -0.605, "energy_above_hull_meV_per_atom": 0, "cohesive_energy_eV_per_atom": 4.28, "band_gap_eV": 0.0, "states_at_fermi_level_per_eV_per_atom": 0.38, "unenhanced_sommerfeld_coefficient_mJ_per_K2_per_mol_of_atoms": 0.9, "density_g_per_cm3": 6.81, "volume_Å3_per_atom": 16.24, "magnetic_order": "none", "dimensions_of_bonding": 3, "is_polar": false, "nearest_neighbours_Å": {"Rh–Ge": 2.44, "Mg–Ge": 2.81}, "neighbours": {"Mg": "5 Ge (2 at 2.81, 1 at 2.86 and 2 at 2.87 Å), 6 Rh (2 at 2.84, 2 at 3.07 and 2 at 3.15 Å) and 2 Mg at 3.24 Å", "Rh": "4 Ge (2 at 2.44, 1 at 2.48 and 1 at 2.50 Å), 6 Mg (2 at 2.84, 2 at 3.07 and 2 at 3.15 Å) and 2 Rh at 2.98 Å", "Ge": "4 Rh (2 at 2.44, 1 at 2.48 and 1 at 2.50 Å) and 5 Mg (2 at 2.81, 1 at 2.86 and 2 at 2.87 Å)"}, "shortest_distances_of_other_pairs_Å": {"Ge–Ge": 3.73}, "lowest_mixture_of_other_formulas": [{"formula": "Mg3Rh2Ge2", "space_group": "Pbcm", "share_of_atoms": 0.778, "formation_energy_eV_per_atom": -0.564, "structure_is_by_analogy": true}, {"formula": "RhGe", "space_group": "Pnma", "share_of_atoms": 0.222, "formation_energy_eV_per_atom": -0.558, "structure_is_from": "the Materials Project"}], "energy_above_that_mixture_meV_per_atom": -42}, "notes_on_the_results": {"notes": ["Another structure of this formula, one built by analogy with a form of MgCoGe, in space group P4/nmm, lies 32 meV per atom above the crystal.", "The relaxed crystal is itself among the listed phases, one from Alexandria.", "No lower state came from starting with parallel spins."]}, "run_times": {"relaxation_and_ground_state": ["The learned potential PET-MAD, first guess at the structure, which DFT may not use (12 atoms): 9 s on 4 vCPUs (Intel Xeon).", "r²SCAN single point, 5 runs (12 atoms): from 8 s (168 k-points, light settings) to 27 s (168 k-points, spin-polarised, light settings) on 4 vCPUs (Intel Xeon), summing to 75 s.", "r²SCAN relaxation (12 atoms, 192 k-points, 6 steps): 20 s on 4 vCPUs (Intel Xeon 6975P-C).", "r²SCAN single point with band energies (12 atoms, 224 k-points, bands at 219 k-points): 24 s on 4 vCPUs (AMD EPYC 9R45).", "Together these used 8.5 vCPU-minutes."]}}